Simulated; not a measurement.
{"film": "Ir", "face": "Ir(111)", "precursor": "Ir(C2H4)2(acac)", "co_reactants": ["CH3CH(CH3)OH"], "abbreviations": {"Hacac": "acetylacetone (enol), C5H8O2", "acac": "acetylacetonate, C5H7O2"}, "about": "A calculated cycle of thermal atomic layer deposition (ALD), in growth on one face of the film itself, so it says nothing of nucleation on another material. Its values are calculated, and use a measurement only where they say so. The precursor and the process may never have been tried, and volatility wasn't calculated. * marks an adsorbed species, (g) a gas and (s) a solid. Formulas show which atoms are joined, and no multiple bonds.", "caveat": "In rev-vdW-DF2's tests of this slab with Cl, CO and an adatom, a finer k-mesh than the energies' moved an energy of adsorption by up to 0.02 eV (1.0%), a wider cell (where the site was the same) by 0.05 eV (2.3%), and more held layers by 0.06 eV (2.9%), where the percentages are of those energies' mean size.", "series": ["Thermal ALD on Ir(111) with CH3CH(CH3)OH, in which the metal's precursor changes", "Thermal ALD on Ir(111) from Ir(C2H4)2(acac), in which the co-reactant changes", "Thermal ALD from Ir(C2H4)2(acac) and CH3CH(CH3)OH, in which the film or its face changes"], "conditions": "Ir(C2H4)2(acac) at 10 Pa for 2 s, then CH3CH(CH3)OH at 100 Pa for 10 s, each followed by 5 s in vacuum.", "method": {"slab": "The slab was cut from the crystal at rev-vdW-DF2's lattice (a = 3.859 Å), and is 11.1 Å thick, with its lowest 67% of atoms held.", "dft": "Plane-wave PAW DFT in our DFT code. Each adsorbed fragment and each step was calculated alone on a slab about 11 to 14 Å wide. Learned potentials proposed poses and paths, and rev-vdW-DF2 gave the structures and the adsorbates' harmonic vibrations. r²SCAN+rVV10, optB88-vdW and RPBE are single points on those. optB88-vdW is close kin to rev-vdW-DF2, so their agreement shows little. RPBE has no dispersion, and can leave a molecule unbound on those structures, which acts as a false barrier to its landing, so its kinetics means little for bulky precursors.", "network": "The steps were listed by rule: the loss of each ligand, the scissions of small fragments, chosen transfers of H and of ligands, and the ways to volatile products. A step outside that list may be faster. A metal complex or silane that any of our cycles doses is taken only in the pose in which it lands, even where a step makes it on the face. Some have a form that is lower by 0.2 to about 2 eV, so such a step can be far too slow. A larger ligand breaks down only by the one or two routes that a rough search with the learned potential PET-MAD found easiest, and takes H in one order. That choice matters: for one Ru precursor, adding other cycles' carbon fragments cut the growth 7 to 600 times, and the precursor's own deposition thousands of times.", "rates": "Harmonic transition-state theory, on the adsorbates' own modes less a saddle's lowest, with those under 50 cm⁻¹ raised to that, and ideal gases with their full entropy. There's no tunnelling, and equivalent paths count once. Diffusion and a molecule's landing in its adsorbed state are assumed to have no barrier. An atom joins or leaves a solid, with no barrier, as a bare adatom. On a flat face a lone one usually lies well above the solid, so the last ligand may leave more easily at a real step or island. A metal atom can also do so with one of the face's O, as at a kink, and in a further run with one halogen. Either can give etching, which may or may not be real. Where DFT's layers of a compound film's own elements, or of Al or Zn, gather into islands, atoms also pass straight between those and the solids, which can speed etching as well as growth, though a step's values are a lone adatom's. Other atoms first have to leave theirs.", "simulation": "Our own mean-field rate equations, with 15 sites a nm² and nothing fitted to measurements, ran from the clean face for up to 100 cycles. Residues can go on building up for thousands, so even a growth that isn't marked as still changing may later fall, or stop. By-products never return, one with a metal, Si or B but no C or H leaves no faster than its vapour pressure in that functional allows (where it isn't also a reactant, and the calculated solids and 100 Pa of O2 can make it up; RPBE's is often many powers of ten above the others', and can give false etching), and the face keeps its structure. In a cycle, residues stay on top and block the face, and a solid that their chemical potentials favour is only noted. The precursor was also run by itself, on the steps that all its cycles on this face share, and once more with its metal's carbides, nitrides, oxides and phosphides free to grow and one atomic layer of the film within reach. Any carbon of its own can also become graphite, with no barrier, in a third such run, and in no other. In those three its own O, and its N except on a nitride, are crowded as its other fragments are. No other solid has a surface of its own, so the model can miss the growth of an oxide that ends a real window. The cycles ended sooner only where they repeated exactly, or were very slow to integrate. Any others are marked as still changing if their deposit varied by over 5% plus 0.005 atoms a nm² in the last 30, unless they swing. A swing's mean can depend on the time steps. Bare foreign adatoms that are under 1e-20 a site name no solid, unless the face also holds islands of them, or bare carbon chains.", "crowding": "A fragment's binding weakens as in DFT's layers of it, or of one with the same two or more atoms other than H, and steeply beyond the densest, which a small cell can make too sharp for a large ligand. Any other, and NH3, is raised by the layer's spreading pressure times its van der Waals footprint, and if it's volatile by at most its binding. Any attraction in DFT's layers is left out, unless single atoms gather into islands. A gas with a calculated vapour pressure counts as volatile above 1e-4 Pa, a sharp switch that can itself start or stop the growth. Only this cycle's own layers lend their curves, so another cycle on this face may crowd the same fragment differently. A molecule that may lie on top of the layer takes almost no room, so one that evaporates slowly can pile up past a layer. A metal complex's saddle is raised as its reactants are, and any other by the mean of its two sides. There are no hydrogen bonds between unlike species, so NH3 and H2O are hindered too much. In 5678 of our rev-vdW-DF2 calculations of a fragment or a saddle in a layer of another, made after this rule was chosen, the mean rise was 0.52 eV, and 0.80 eV by this rule, whose mean error was 0.50 eV (77% of the rises' mean size). 40% of those layers were of O, CO, Cl or F, and 75% on pure metals. A full layer can jam, since a step's products need their whole size in it, which can give a false lack of growth. Growth can be very sensitive to those sizes: making one residue 7% smaller cut one cycle's a hundredfold, and giving fragments that differ only in H their own sizes, in place of one, moved some onsets by over 200 K, in several functionals alike. The model also assumes that H crowds only H, that bare metal atoms crowd only each other, that a co-reactant's own O, N, halogen, Si, B, Al or Zn species crowd only each other (but for O beside a halide or oxide precursor), and that all the rest crowd each other. In DFT's layers those groups do crowd each other. The assumption stands in for a real layer's defects and for reactions on top of it, so the groups' amounts can add up to more than a real face holds. One further run has a single group. Where a layer was calculated in two cells, and its lone fragment binds more strongly in the wider one than in the narrower, that gain is left out, as is any smaller repulsion."}, "checks_against_measurements": ["This model missed our pass mark against published processes (70% of each outcome right, and temperatures within 50 K, better than guessing their median and 75% in order). So did an earlier version, whose cases guided its changes. It ran at its own doses, on flat faces, and is fitted to no case, but wasn't built blind to any. Growth counted, self-limited or not, at any temperature that the paper tried, unless one foreign solid stayed favoured. The figures are rev-vdW-DF2's. Its new cases are too few for a pass. Of 6 processes that grew the metal, it grew it in 3, but all of those are just old cases with one more dose. In 6 that grew an oxide or a nitride, it grew no metal, but nothing else either. For 7 precursors, its temperatures of decomposition were a mean 219 K from the published ones (42% of the absolute temperature; +162 K with its sign), or 120 K (23%; +40 K) if their carbon can become graphite, against 85 K for guessing their median. Many of the published ones are only upper bounds, and one is disputed. On the old cases, which are no test of the changes, it grew the metal in 19 of the 24 that did (RPBE in 4, and rev-vdW-DF2 in 2 if every adsorbate crowds every other), and wrongly in 3 of the 11 that didn't. It was off by 78 K (16%; +58 K) in 18 lowest reported temperatures of growth, against 47 K for guessing, and by 267 K (50%; +255 K) in 8 of decomposition, or 126 K (24%; +37 K) with graphite, against 86 K. Temperatures outside 50 to 650 °C count as those ends, and without graphite 9 of the 15 precursors didn't decompose below 650 °C. Most of the processes that grew the metal burn the ligands of Ru, Rh or Ir, and none confirms the model's growth from a chloride, or of a silicide or an aluminide.", "Against the tabulated enthalpies of 26 whole reactions of 12 precursors (halides, carbonyls and RuO₄), for each molecule of precursor, the mean absolute error was 1.57 eV (47% of the mean size) in rev-vdW-DF2, 1.59 (47%) in r²SCAN+rVV10, 1.94 (57%) in optB88-vdW and 1.76 (52%) in RPBE. Every one was too far uphill in every method, so the methods' spread doesn't show this error. VASP repeated three of them in all but RPBE, and was a further 0.05 to 0.36 eV uphill (2% to 13% of the error). In rev-vdW-DF2, 93 differences between them of over 0.3 eV (5.1 on average) were 15% off, and 95% had the right sign. So rev-vdW-DF2 missed our pass mark (0.5 eV and 15%). For 3 that burn two precursors' ligands, the mean absolute error was 5.53 eV (8.9% of the mean size) in rev-vdW-DF2, 4.46 (7.1%) in r²SCAN+rVV10, 5.67 (9.1%) in optB88-vdW and 4.88 (7.8%) in RPBE. So rev-vdW-DF2 missed our pass mark (the same).", "Against 15 barriers of small molecules on Ru, Rh, Ir and NiAl, derived from measurements (three are those of functionals that match molecular beams, one of them RPBE), the mean absolute error was 0.41 eV (46% of the mean size) in rev-vdW-DF2, 0.50 (55%) in r²SCAN+rVV10, 0.35 (39%) in optB88-vdW and 0.16 (18%) in RPBE. On average rev-vdW-DF2 put the 7 from the gas 0.56 eV (77%) too low, the 5 splittings on the surface 0.29 eV (31%) too low and the 3 recombinations 0.28 eV (22%) too high. In rev-vdW-DF2, 29 differences between them of over 0.2 eV (0.87 on average) were 58% off, and 86% had the right sign. So rev-vdW-DF2 missed our pass mark (0.2 eV and 25%, with differences under 50% off and 85% right in sign). RPBE met it. Trends between faces are barely tested. No measured case had a halogen, a precursor or a large ligand, or was on Mo or a silicide.", "Against 9 binding energies of H, O and small molecules on Ru, Rh and Ir, derived from measurements, the mean absolute error was 0.33 eV (29% of the mean size) in rev-vdW-DF2, 0.49 (43%) in r²SCAN+rVV10, 0.33 (29%) in optB88-vdW and 0.29 (25%) in RPBE. In rev-vdW-DF2, all of them were too strong. RPBE's error is mostly that of NH₃ and two alkanes, which it binds too weakly or not at all. In rev-vdW-DF2, 7 differences between them of over 0.2 eV (0.61 on average) were 25% off, and 100% had the right sign. So rev-vdW-DF2 missed our pass mark (0.2 eV and 25%, with differences under 50% off and 85% right in sign). Trends between faces are barely tested. No measured case had a halogen, a precursor or a large ligand, or was on Mo or a compound."], "this_network": {"fragments": 63, "steps": {"with a saddle": 90, "with no saddle on their lowest proposed path": 2, "with an estimated top": 3}, "layers": 12}, "how_steps_are_given": "Each functional's list is the reaction energy and the barrier (electronic, in eV), and log10 of the rate constant per second at 200, 300 and 400 °C. All are for the bare face, and count from reactants that lie apart, so crowding changes them. A rate is the constant times each reactant's coverage, and a landing's is for one site at its dose's pressure. The bonds and the prefactor are rev-vdW-DF2's, and the prefactor goes with the electronic barrier at 300 °C. The lists of fastest steps rank only scissions, chosen transfers and desorption, and not additions or most other reverse steps, which may be faster.", "cycle": {"simulation": "rev-vdW-DF2's at 325 °C", "outcome": "unlimited growth, with solid C favoured", "its last cycle's balance for each Ir atom, to two figures, without traces but with side reactions, which an endless supply of gas can make huge": "Ir(C2H4)2(acac)(g) + 0.46 CH3CH(CH3)OH(g) → Ir(s) + 0.14 CH3C(CH2)OH(g) + 0.32 CH3C(CH3)O(g) + 1.9 C2H4(g) + 1.6 C2H2(g) + 2 CO(g) + 2.5 H2(g)", "route": "One closed route along that cycle's net flows, for one unit of Ir. Others run beside it, so its net reaction needn't be the balance. On balance this route takes up no CH3CH(CH3)OH.", "net": {"reaction": "Ir(C2H4)2(acac)(g) → Ir(s) + 2 C2H4(g) + 3/2 C2H2(g) + 2 CO(g) + 2 H2(g)", "electronic energy, and free energy at 200, 300 and 400 °C with each gas at 1 bar, in eV": {"rev-vdW-DF2": [6.45, 1.0, 0.03, -0.94], "r²SCAN+rVV10": [7.11, 1.66, 0.69, -0.28], "optB88-vdW": [6.29, 0.84, -0.13, -1.09], "RPBE": [5.42, -0.04, -1.0, -1.97]}, "agreement": "The functionals disagree on the sign at 300 °C, where they differ by up to 1.69 eV, or 365% of its mean size.", "by_other_methods": {"about": "Enthalpy at 298 K, partly from measurement. The gases and the solid's free atoms are in each method, in Gaussians, with rev-vdW-DF2's vibrations. The atoms condense by their elements' measured enthalpies of sublimation (CRC Handbook, 2000), and a compound forms from its elements in rev-vdW-DF2. It has no spin–orbit coupling, whose lowering of a heavy atom would put deposition further downhill. No rate or simulation uses it. Against the tabulated enthalpies of 12 reductions of gaseous halides and oxides by H₂, the mean absolute error was 0.46 eV (20% of the mean size) in ωB97M-V, 0.55 (23%) in ωB97M(2) and 0.35 (15%) in CCSD(T). So ωB97M-V missed our pass mark (0.5 eV and 15%). On the 26 reactions by which the slabs' methods were checked, the mean absolute error was 0.72 eV (21% of the mean size) in ωB97M-V, 0.85 (25%) in ωB97M(2) and 0.32 (9.4%) in CCSD(T). On the 3 that burn ligands, the mean absolute error was 1.68 eV (2.7% of the mean size) in ωB97M-V, 1.68 (2.7%) in ωB97M(2) and 0.32 (2.1%) in CCSD(T) (on the 1 that gave a value). No scored case had Rh or Ir.", "enthalpy_at_25_°C_eV": {"CCSD(T)": 4.94, "ωB97M-V": 5.03, "ωB97M(2)": 5.62}}}, "doses": [{"dose": "Ir(C2H4)2(acac)", "sum": "Ir(C2H4)2(acac)(g) + C* → Ir(s) + CH3C(C)O* + 2 C2H4(g) + C2H2(g) + CO(g) + H2(g)", "steps": [{"step": "Ir(C2H4)2(acac)(g) → Ir(C2H4)2(acac)*", "rev-vdW-DF2": [-2.49, 0.0, 3.6, 3.6, 3.6], "r²SCAN+rVV10": [-3.06, 0.0, 3.6, 3.6, 3.6], "optB88-vdW": [-2.48, 0.0, 3.6, 3.6, 3.6], "RPBE": [0.33, 0.33, -7.3, -6.5, -6.0]}, {"step": "Ir(C2H4)2(acac)* → Ir(CH3C(O)CC(CH3)O)(C2H4)2* + H*", "rev-vdW-DF2": [-0.61, 0.67, 8.8, 9.7, 10.4], "r²SCAN+rVV10": [-0.7, 0.67, 8.8, 9.7, 10.4], "optB88-vdW": [-0.52, 0.78, 7.6, 8.8, 9.6], "RPBE": [-0.67, 0.61, 9.4, 10.3, 10.9], "bonds_at_the_saddle": "C–H 1.59 Å", "log10_prefactor": 15.6}, {"step": "Ir(CH3C(O)CC(CH3)O)(C2H4)2* → Ir(C2H4)2* + CH3C(O)CC(CH3)O*", "note": "Its lowest proposed path had no saddle. Any further barrier is the height of a pose on that path over the lowest one.", "rev-vdW-DF2": [-0.29, 0.11, 11.4, 11.6, 11.8], "r²SCAN+rVV10": [-0.39, 0.14, 11.2, 11.4, 11.6], "optB88-vdW": [-0.26, 0.06, 11.9, 12.0, 12.1], "RPBE": [-0.54, 0.1, 11.6, 11.7, 11.9], "log10_prefactor": 12.6}, {"step": "CH3C(O)CC(CH3)O* → CH3C(C)O* + CH3CO*", "rev-vdW-DF2": [-0.19, 0.73, 5.0, 6.3, 7.1], "r²SCAN+rVV10": [-0.17, 0.74, 4.9, 6.2, 7.1], "optB88-vdW": [-0.17, 0.83, 4.0, 5.4, 6.4], "RPBE": [-0.48, 0.88, 3.5, 5.0, 6.0], "bonds_at_the_saddle": "C–C 1.90 Å", "log10_prefactor": 12.7}, {"step": "Ir(C2H4)2* → Ir(C2H4)* + C2H4*", "rev-vdW-DF2": [-0.24, 0.26, 10.0, 10.4, 10.7], "r²SCAN+rVV10": [-0.21, 0.28, 9.7, 10.2, 10.5], "optB88-vdW": [-0.24, 0.27, 9.8, 10.3, 10.6], "RPBE": [-0.31, 0.32, 9.4, 9.9, 10.2], "bonds_at_the_saddle": "Ir–C 2.86 Å", "log10_prefactor": 12.7}, {"step": "Ir(C2H4)* → Ir* + C2H4*", "rev-vdW-DF2": [0.68, 1.09, 0.6, 2.5, 3.9], "r²SCAN+rVV10": [0.74, 1.11, 0.4, 2.4, 3.8], "optB88-vdW": [0.67, 1.12, 0.3, 2.3, 3.7], "RPBE": [1.04, 1.48, -3.6, -0.9, 1.0], "bonds_at_the_saddle": "Ir–C 2.36 Å", "log10_prefactor": 12.1}, {"step": "CH3CO* → CH2CO* + H*", "rev-vdW-DF2": [0.23, 0.95, 3.2, 4.7, 5.8], "r²SCAN+rVV10": [0.11, 0.88, 3.9, 5.4, 6.4], "optB88-vdW": [0.33, 1.08, 1.8, 3.5, 4.8], "RPBE": [0.49, 1.19, 0.6, 2.6, 4.0], "bonds_at_the_saddle": "C–H 1.48 Å", "log10_prefactor": 13.1}, {"step": "CH2CO* → CHCO* + H*", "rev-vdW-DF2": [-0.23, 0.38, 10.8, 11.3, 11.7], "r²SCAN+rVV10": [-0.17, 0.45, 10.1, 10.7, 11.2], "optB88-vdW": [-0.22, 0.42, 10.3, 10.9, 11.4], "RPBE": [-0.35, 0.26, 12.1, 12.4, 12.6], "bonds_at_the_saddle": "C–H 1.43 Å", "log10_prefactor": 14.7}, {"step": "CHCO* → CO* + CH*", "rev-vdW-DF2": [-1.31, 0.41, 9.4, 10.1, 10.6], "r²SCAN+rVV10": [-1.49, 0.37, 9.9, 10.5, 10.9], "optB88-vdW": [-1.3, 0.44, 9.2, 9.9, 10.4], "RPBE": [-1.37, 0.39, 9.6, 10.3, 10.8], "bonds_at_the_saddle": "C–C 1.66 Å", "log10_prefactor": 13.7}, {"step": "C2H4* → C2H4(g)", "times": "2", "rev-vdW-DF2": [1.39, 1.39, 2.7, 5.1, 6.8], "r²SCAN+rVV10": [1.6, 1.6, 0.4, 3.2, 5.2], "optB88-vdW": [1.35, 1.35, 3.1, 5.5, 7.1], "RPBE": [0.61, 0.61, 11.0, 12.0, 12.7], "log10_prefactor": 17.3}, {"step": "CO* → CO(g)", "rev-vdW-DF2": [2.18, 2.18, -6.5, -2.7, 0.0], "r²SCAN+rVV10": [2.43, 2.43, -9.2, -4.8, -1.8], "optB88-vdW": [2.13, 2.13, -6.0, -2.3, 0.4], "RPBE": [1.8, 1.8, -2.5, 0.7, 2.9], "log10_prefactor": 16.5}, {"step": "C* + H* → CH*", "rev-vdW-DF2": [-0.47, 0.63, 6.5, 7.6, 8.4], "r²SCAN+rVV10": [-0.37, 0.68, 6.0, 7.2, 8.1], "optB88-vdW": [-0.5, 0.66, 6.2, 7.3, 8.2], "RPBE": [-0.54, 0.62, 6.6, 7.7, 8.5], "bonds_at_the_saddle": "C–H 1.53 Å", "log10_prefactor": 13.2}, {"step": "2 CH* → C2H2*", "rev-vdW-DF2": [0.63, 1.26, -0.6, 1.8, 3.5], "r²SCAN+rVV10": [0.71, 1.31, -1.2, 1.3, 3.0], "optB88-vdW": [0.56, 1.23, -0.3, 2.0, 3.6], "RPBE": [0.58, 1.23, -0.3, 2.0, 3.6], "bonds_at_the_saddle": "C–C 2.33 Å", "log10_prefactor": 12.9}, {"step": "C2H2* → C2H2(g)", "rev-vdW-DF2": [3.06, 3.06, -14.7, -9.2, -5.3], "r²SCAN+rVV10": [3.38, 3.38, -18.1, -12.0, -7.7], "optB88-vdW": [2.89, 2.89, -13.0, -7.7, -4.0], "RPBE": [2.31, 2.31, -6.8, -2.6, 0.3], "log10_prefactor": 17.7}, {"step": "2 H* → H2*", "rev-vdW-DF2": [0.96, 1.01, 4.0, 6.0, 7.3], "r²SCAN+rVV10": [1.18, 1.19, 2.2, 4.4, 6.0], "optB88-vdW": [0.88, 0.95, 4.7, 6.5, 7.8], "RPBE": [0.77, 0.93, 4.9, 6.7, 7.9], "bonds_at_the_saddle": "H–H 0.76 Å", "log10_prefactor": 14.9}, {"step": "H2* → H2(g)", "rev-vdW-DF2": [0.05, 0.05, 11.1, 11.0, 11.0], "r²SCAN+rVV10": [0.06, 0.06, 11.0, 10.9, 10.9], "optB88-vdW": [0.06, 0.06, 11.0, 10.9, 10.9], "RPBE": [-0.02, 0.0, 11.8, 11.6, 11.5], "log10_prefactor": 11.4}, {"step": "Ir* → Ir(s)", "reaction_energy_eV": {"rev-vdW-DF2": -1.83, "r²SCAN+rVV10": -1.93, "optB88-vdW": -1.73, "RPBE": -1.72}}]}, {"dose": "CH3CH(CH3)OH", "sum": "CH3C(C)O* → 1/2 C2H2(g) + CO(g) + H2(g) + C*", "steps": [{"step": "CH3C(C)O* → CH3CO* + C*", "rev-vdW-DF2": [-0.16, 0.63, 5.1, 6.3, 7.0], "r²SCAN+rVV10": [-0.36, 0.52, 6.3, 7.2, 7.8], "optB88-vdW": [-0.11, 0.71, 4.3, 5.6, 6.5], "RPBE": [0.12, 0.95, 1.7, 3.4, 4.6], "bonds_at_the_saddle": "C–C 1.96 Å", "log10_prefactor": 11.8}, {"step": "CH3CO* → CH2CO* + H*", "values": "as above"}, {"step": "CH2CO* → CHCO* + H*", "values": "as above"}, {"step": "CHCO* → CO* + CH*", "values": "as above"}, {"step": "CO* → CO(g)", "values": "as above"}, {"step": "2 CH* → C2H2*", "times": "1/2", "values": "as above"}, {"step": "C2H2* → C2H2(g)", "times": "1/2", "values": "as above"}, {"step": "2 H* → H2*", "values": "as above"}, {"step": "H2* → H2(g)", "values": "as above"}]}]}, "competing_reactions": {"fastest_steps_of_each_reactant_and_ligand": {"Ir(C2H4)2(acac)*": [{"step": "Ir(C2H4)2(acac)* + H* → Ir(C2H4)2* + Hacac*", "note": "Its top isn't a converged saddle, but is held where a learned potential's was.", "rev-vdW-DF2": [-0.41, 0.37, 10.7, 11.3, 11.7], "r²SCAN+rVV10": [-0.48, 0.55, 8.8, 9.7, 10.4], "optB88-vdW": [-0.3, 0.38, 10.6, 11.2, 11.6], "RPBE": [-0.61, 0.12, 13.0, 13.1, 13.1], "log10_prefactor": 14.6}, {"step": "Ir(C2H4)2(acac)* → Ir(CH3C(O)CC(CH3)O)(C2H4)2* + H*", "values": "as above"}, {"step": "Ir(C2H4)2(acac)* → Ir(C2H4)2* + acac*", "note": "Its top is the highest of several saddles.", "rev-vdW-DF2": [-0.51, 0.44, 8.9, 9.6, 10.2], "r²SCAN+rVV10": [-0.61, 0.47, 8.6, 9.4, 10.0], "optB88-vdW": [-0.42, 0.46, 8.7, 9.5, 10.1], "RPBE": [-0.75, 0.32, 10.2, 10.7, 11.1], "bonds_at_the_saddle": "Ir–O 2.61 Å", "log10_prefactor": 13.5}, {"step": "Ir(C2H4)2(acac)* → Ir(C2H4)2(acac)(g)", "rev-vdW-DF2": [2.49, 2.49, -6.1, -1.5, 1.6], "r²SCAN+rVV10": [3.06, 3.06, -12.2, -6.6, -2.6], "optB88-vdW": [2.48, 2.48, -6.0, -1.5, 1.7], "RPBE": [-0.33, 0.0, 13.0, 13.1, 13.1], "log10_prefactor": 20.3}], "CH3CH(CH3)OH*": [{"step": "CH3CH(CH3)OH* → CH3CH(CH3)OH(g)", "rev-vdW-DF2": [0.86, 0.86, 8.1, 9.6, 10.6], "r²SCAN+rVV10": [1.09, 1.09, 5.7, 7.6, 8.9], "optB88-vdW": [0.91, 0.91, 7.6, 9.1, 10.2], "RPBE": [-0.03, 0.0, 13.0, 13.1, 13.1], "log10_prefactor": 17.2}, {"step": "CH3CH(CH3)OH* → CH3CH(CH3)O* + H*", "rev-vdW-DF2": [0.05, 0.71, 7.0, 8.0, 8.6], "r²SCAN+rVV10": [-0.05, 0.75, 6.6, 7.6, 8.3], "optB88-vdW": [0.05, 0.75, 6.6, 7.6, 8.3], "RPBE": [0.33, 0.9, 5.0, 6.3, 7.2], "bonds_at_the_saddle": "O–H 1.46 Å", "log10_prefactor": 14.2}, {"step": "CH3CH(CH3)OH* → CH3C(CH3)OH* + H*", "rev-vdW-DF2": [-0.17, 0.8, 6.6, 7.8, 8.7], "r²SCAN+rVV10": [-0.3, 0.85, 6.1, 7.4, 8.4], "optB88-vdW": [-0.1, 0.86, 5.9, 7.3, 8.3], "RPBE": [0.25, 0.94, 5.1, 6.6, 7.7], "bonds_at_the_saddle": "C–H 1.86 Å", "log10_prefactor": 14.9}], "C2H4*": [{"step": "C2H4* → CH2CH* + H*", "rev-vdW-DF2": [-0.17, 0.28, 10.9, 11.2, 11.4], "r²SCAN+rVV10": [-0.25, 0.2, 11.7, 11.8, 12.0], "optB88-vdW": [-0.08, 0.4, 9.6, 10.1, 10.5], "RPBE": [-0.06, 0.39, 9.7, 10.2, 10.6], "bonds_at_the_saddle": "C–H 1.48 Å", "log10_prefactor": 13.6}, {"step": "C2H4* → C2H4(g)", "values": "as above"}, {"step": "C2H4* → 2 CH2*", "rev-vdW-DF2": [0.34, 1.45, -1.7, 0.9, 2.8], "r²SCAN+rVV10": [0.27, 1.45, -1.7, 0.9, 2.8], "optB88-vdW": [0.41, 1.52, -2.4, 0.4, 2.3], "RPBE": [0.42, 1.54, -2.6, 0.2, 2.1], "bonds_at_the_saddle": "C–C 2.07 Å", "log10_prefactor": 13.7}], "acac*": [{"step": "acac* → CH3C(O)CC(CH3)O* + H*", "rev-vdW-DF2": [-0.39, 0.5, 9.4, 10.2, 10.7], "r²SCAN+rVV10": [-0.48, 0.52, 9.2, 10.0, 10.5], "optB88-vdW": [-0.36, 0.51, 9.2, 10.0, 10.6], "RPBE": [-0.46, 0.32, 11.2, 11.7, 12.0], "bonds_at_the_saddle": "C–H 1.48 Å", "log10_prefactor": 14.5}, {"step": "acac* → CH3C(CH)O* + CH3CO*", "rev-vdW-DF2": [-0.71, 0.39, 9.1, 9.8, 10.3], "r²SCAN+rVV10": [-0.8, 0.41, 9.0, 9.7, 10.2], "optB88-vdW": [-0.7, 0.37, 9.3, 10.0, 10.4], "RPBE": [-0.94, 0.36, 9.5, 10.1, 10.6], "bonds_at_the_saddle": "C–C 2.10 Å", "log10_prefactor": 13.2}]}, "the_precursor_alone": {"about": "One dose and purge of the precursor on the clean face at 400 °C, in rev-vdW-DF2's simulation.", "gases_given_off_less_taken_up_per_nm2": {"H2(g)": 7.9, "CO(g)": 3.4, "Ir(C2H4)2(acac)(g)": -1.8, "C2H4(g)": 1.7, "C2H2(g)": 1.2, "Hacac(g)": 0.11, "CH2CO(g)": 0.0063}, "left_on_each_nm2": {"C*": 3.2, "CH*": 1.2, "C2*": 0.9, "CHC*": 0.27}, "one_of_its_routes": "Ir(C2H4)2(acac)(g) → Ir(s) + 2 C2H4(g) + 2 CO(g) + 5/2 H2(g) + 2 CH* + C*", "steps": [{"step": "Ir(C2H4)2(acac)(g) → Ir(C2H4)2(acac)*", "values": "as above"}, {"step": "Ir(C2H4)2(acac)* → Ir(CH3C(O)CC(CH3)O)(C2H4)2* + H*", "values": "as above"}, {"step": "Ir(CH3C(O)CC(CH3)O)(C2H4)2* → Ir(C2H4)2* + CH3C(O)CC(CH3)O*", "values": "as above"}, {"step": "CH3C(O)CC(CH3)O* → CH3C(C)O* + CH3CO*", "values": "as above"}, {"step": "Ir(C2H4)2* → Ir(C2H4)* + C2H4*", "values": "as above"}, {"step": "CH3C(C)O* → CH3CO* + C*", "values": "as above"}, {"step": "Ir(C2H4)* → Ir* + C2H4*", "values": "as above"}, {"step": "CH3CO* → CH2CO* + H*", "times": "2", "values": "as above"}, {"step": "CH2CO* → CHCO* + H*", "times": "2", "values": "as above"}, {"step": "CHCO* → CO* + CH*", "times": "2", "values": "as above"}, {"step": "C2H4* → C2H4(g)", "times": "2", "values": "as above"}, {"step": "CO* → CO(g)", "times": "2", "values": "as above"}, {"step": "2 H* → H2*", "times": "5/2", "values": "as above"}, {"step": "H2* → H2(g)", "times": "5/2", "values": "as above"}, {"step": "Ir* → Ir(s)", "values": "as above"}]}, "by_thermodynamics": {"about": "Each reactant's most favourable overall reaction by itself or with the film, whatever its rate, among the calculated solids and this network's gases, by rev-vdW-DF2's free energy at 300 °C.", "Ir(C2H4)2(acac)": {"reaction": "Ir(C2H4)2(acac)(g) → Ir(s) + 17/4 C(s) + CO2(g) + 15/4 CH4(g)", "electronic energy, and free energy at 200, 300 and 400 °C with each gas at 1 bar, in eV": {"rev-vdW-DF2": [-4.35, -6.82, -7.28, -7.73], "r²SCAN+rVV10": [-4.37, -6.84, -7.31, -7.76], "optB88-vdW": [-4.28, -6.75, -7.21, -7.66], "RPBE": [-4.21, -6.68, -7.14, -7.59]}, "agreement": "The functionals agree on the sign at 300 °C, where they differ by up to 0.17 eV, or 2% of its mean size."}, "CH3CH(CH3)OH": {"reaction": "CH3CH(CH3)OH(g) → 1/2 C(s) + 1/2 CO2(g) + 2 CH4(g)", "electronic energy, and free energy at 200, 300 and 400 °C with each gas at 1 bar, in eV": {"rev-vdW-DF2": [-0.65, -1.7, -1.89, -2.07], "r²SCAN+rVV10": [-0.63, -1.68, -1.87, -2.05], "optB88-vdW": [-0.7, -1.75, -1.94, -2.12], "RPBE": [-0.94, -1.99, -2.18, -2.36]}, "agreement": "The functionals agree on the sign at 300 °C, where they differ by up to 0.31 eV, or 16% of its mean size."}}, "decomposition_in_the_gas": {"method": "Single points in Gaussian bases in our DFT code, on PBE0-D3(BJ) structures, for the single steps that a search with the learned potential OrbMol-v2 found likeliest. Saddles have transition-state theory's rates, and bonds that break without one a ceiling, from rejoining at every collision. The rates are for 10 Pa of the vapour in 100 Pa of N2, and are forward ones alone, so less is lost where the products rejoin. Surfaces, chains and routes of several steps aren't counted, and can be far faster. Against 5 measured rates of silanes' and aluminium alkyls' eliminations at high pressure, the rates were off by a mean factor of 18.1 in ωB97M-V, 19.8 in PBE0-D3(BJ) and 86.0 in r²SCAN-D4. As free-energy barriers, in ωB97M-V, 8 differences between them of over 0.2 eV (0.68 on average) were 29% off, and 100% had the right sign. So ωB97M-V missed our pass mark (tenfold, with differences under 50% off and 85% right in sign). No transition metal's rate was checked, nor the slowing at low pressure. These rates aren't in the simulation.", "Ir(C2H4)2(acac)": {"no_result": "It isn't given here."}, "CH3CH(CH3)OH": {"fastest_at_400_°C": "CH3CH(CH3)OH → CH3CHCH2 + H2O", "log10 of the calculated channels' forward rate per second at 200, 300 and 400 °C": {"ωB97M-V": [-16.1, -10.9, -7.3], "PBE0-D3(BJ)": [-15.7, -10.5, -6.9], "r²SCAN-D4": [-14.0, -9.2, -5.6], "ωB97M(2)": [-16.6, -11.3, -7.6], "CCSD(T)": [-16.9, -11.6, -7.8]}}}}, "simulated_growth": {"about": "Simulated every 25 °C. Growth is the metal's atoms a nm² in the last cycle, and counts from 0.15. It's unlimited, as in chemical vapour deposition, if it's over 30 or if a dose of the precursor by itself still deposits over a quarter as much after 200 to 1,900 s of it, on the shared steps, which lack any traps or routes that this cycle's add. That deposit may then still be changing, by tenfold or more. What one reactant deposits otherwise is named at about that share, and etching is a net loss of the metal. Such rates assume an endless supply of gas. Self-limited growth needn't be saturated, since the cycle may clear the residues that stop a reactant by itself. A window is where growth is self-limited, the metal's share of the deposit is within 9 at.% of the film's, the precursor doesn't go on depositing with its residues, and no foreign solid is named. One is named only if it's favoured at the end of every dose (in unlimited growth, of the precursor's), among the elements and the incomplete set of compounds, nearly all binary, that were calculated. The face also has to hold over one atom a nm² of each of its foreign elements, even if only in whole ligands, so a solid may be favoured within a window too. Of several, the one that gains most for each of its atoms is named, though another may be more stable. All four functionals put every checked deposition from a halide, a carbonyl or RuO4 too far uphill, by about half of its enthalpy's mean size, so a lack of growth, or etching, may be false even where they agree.", "doubt": "The precursor's carbon has no sink in the model's main runs, so any that stays shuts the face, and limits the growth by assumption. A lack of deposition by the precursor alone, or a window's upper end, is therefore no sign that it's stable. In the other limit, if its carbon can also become graphite with no barrier, which may be too easy, the precursor alone first goes on depositing at 150 °C in rev-vdW-DF2. Only bare C atoms and chains become graphite, so any other fragments can jam the face, and delay that by over 100 K.", "rev-vdW-DF2": {"outcomes": {"50 to 300 °C": "no growth of Ir, with solid C favoured", "325 to 650 °C": "unlimited growth, with solid C favoured"}, "°C": [100, 150, 200, 250, 300, 350, 400], "Ir in a cycle": [0, 0, 0, 0.0084, 0.068, 0.29, 0.62], "Ir from the precursor alone, with no sink for its carbon": [0.024, 0, 0, 0, 0.037, 0.18, 0.4], "Ir from the precursor alone, if its residues can form solids, and its carbon graphite, with no barrier": [0.028, 0.17, 2.0, 25, 220, 1400, 6400], "C left in broken ligands by its first dose": [9.4, 9.5, 10, 11, 9.8, 8.1, 6.7], "at_300_°C_where_the_cycles_give_no_growth": {"left_on_each_nm2": {"CH*": 5.7, "C*": 0.7, "CHC*": 0.61, "CH2C*": 0.22}, "most_limiting_step": "C2H2* → C2H2(g), in the dose and purge of CH3CH(CH3)OH. Its barrier on the bare face is 3.06 eV. Made ten times faster both ways, it raises the growth a few cycles later from 0.068 to 0.25, the most of 27 tried that pile up no residue. Over the last 20 of 200 more cycles the mean growth is 0.25 with that haste, and 0.068 without."}}, "r²SCAN+rVV10": {"outcomes": {"50 to 325 °C": "no growth of Ir, with solid C favoured", "350 to 650 °C": "unlimited growth, with solid C favoured"}, "°C": [100, 150, 200, 250, 300, 350, 400], "Ir in a cycle": [0, 0, 0, 0, 0.035, 0.18, 0.54], "Ir from the precursor alone, with no sink for its carbon": [0.016, 0, 0, 0, 0.021, 0.11, 0.4], "Ir from the precursor alone, if its residues can form solids, and its carbon graphite, with no barrier": [0.017, 0.031, 0.45, 4.9, 44, 300, 1600], "C left in broken ligands by its first dose": [11, 11, 11, 9.8, 10, 9.6, 8.7], "at_325_°C_where_the_cycles_give_no_growth": {"left_on_each_nm2": {"CH*": 7.2, "CHC*": 0.69, "C*": 0.36, "C2*": 0.19}, "most_limiting_step": "C2H2* → C2H2(g), in the dose and purge of CH3CH(CH3)OH. Its barrier on the bare face is 3.38 eV. Made ten times faster both ways, it raises the growth a few cycles later from 0.084 to 0.23, the most of 26 tried that pile up no residue. Over the last 20 of 200 more cycles the mean growth is 0.23 with that haste, and 0.084 without."}}, "optB88-vdW": {"outcomes": {"50 to 275 °C": "no growth of Ir, with solid C favoured", "300 to 650 °C": "unlimited growth, with solid C favoured"}, "°C": [100, 150, 200, 250, 300, 350, 400], "Ir in a cycle": [0.0095, 0, 0, 0.017, 0.23, 1.1, 2.8], "Ir from the precursor alone, with no sink for its carbon": [0.018, 0, 0, 0.006, 0.094, 0.7, 2.2], "Ir from the precursor alone, if its residues can form solids, and its carbon graphite, with no barrier": [0.018, 0.24, 2.7, 32, 280, 1700, 7500], "still_changing_in_the_last_cycle": "100 °C", "C left in broken ligands by its first dose": [9.1, 9.1, 13, 14, 14, 10, 5.5], "at_275_°C_where_the_cycles_give_no_growth": {"left_on_each_nm2": {"CH3C(C)O*": 3.3, "CH*": 2.4, "CH2C*": 0.24, "CHC*": 0.16}, "most_limiting_step": "C2H2* → C2H2(g), in the dose and purge of CH3CH(CH3)OH. Its barrier on the bare face is 2.89 eV. Made ten times faster both ways, it raises the growth a few cycles later from 0.071 to 0.22, the most of 19 tried that pile up no residue. Over the last 20 of 200 more cycles the mean growth is 0.22 with that haste, and 0.071 without."}}, "RPBE": {"outcomes": {"50 to 650 °C": "no growth of Ir"}, "°C": [100, 150, 200, 250, 300, 350, 400], "Ir in a cycle": [0, 0, 0, 0, 0, 0, 0], "Ir from the precursor alone, with no sink for its carbon": [0, 0, 0, 0, 0, 0, 0], "Ir from the precursor alone, if its residues can form solids, and its carbon graphite, with no barrier": [0, 0, 0, 0, 0, 0, 0], "C left in broken ligands by its first dose": [0, 0, 0, 0, 0, 0, 0], "at_400_°C_where_the_cycles_give_no_growth": {"left_on_each_nm2": {}, "most_limiting_step": "Ir(C2H4)2(acac)* → Ir(C2H4)2* + acac*, in the dose and purge of Ir(C2H4)2(acac). Its barrier on the bare face is 0.32 eV. Made ten times faster both ways, it raises the growth a few cycles later from 4.4e-07 to 2.7e-06, the most of 30 tried that pile up no residue. Over the last 20 of 200 more cycles the mean growth is 2.7e-06 with that haste, and 4.4e-07 without."}}, "rev-vdW-DF2, if every adsorbate crowds every other": {"50 to 300 °C": "no growth of Ir, with solid C favoured", "325 to 650 °C": "unlimited growth, with solid C favoured"}}, "one_simulated_cycle": {"about": "Cycle 17 of rev-vdW-DF2's simulation at 325 °C, on each nm². Only the largest amounts are given.", "doses": [{"dose": "Ir(C2H4)2(acac)", "gases_given_off_less_taken_up": {"C2H4(g)": 0.3, "CO(g)": 0.17, "Ir(C2H4)2(acac)(g)": -0.15, "H2(g)": 0.13, "C2H2(g)": 0.093}, "left_after_its_purge": {"CH*": 4.7, "C*": 1.1, "CHC*": 0.65, "C2*": 0.33, "CH3C(C)O*": 0.16, "CH2C*": 0.16}}, {"dose": "CH3CH(CH3)OH", "gases_given_off_less_taken_up": {"H2(g)": 0.27, "C2H2(g)": 0.15, "CO(g)": 0.14, "CH3CH(CH3)OH(g)": -0.071, "CH3C(CH3)O(g)": 0.05, "CH3C(CH2)OH(g)": 0.021}, "left_after_its_purge": {"CH*": 4.5, "C*": 1.3, "CHC*": 0.62, "C2*": 0.35, "CH2C*": 0.13}}]}, "simulated_window_up_to_400_°C": {"rev-vdW-DF2": "none", "r²SCAN+rVV10": "none", "optB88-vdW": "none", "RPBE": "none", "agreement": "No functional has one.", "rev-vdW-DF2, if every adsorbate crowds every other": "none"}}